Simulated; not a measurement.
{"formula": "GdIn", "space_group": "P4/mmm", "property": "electric field gradients and quadrupole couplings", "method": {"name": "r²SCAN", "program": "dft", "known_error": "In our tests on 74 crystals, none a known magnet or with a U, 83 quadrupole couplings lay typically 10% from the measured ones, but small ones can be far off, and in four salts with nearly degenerate d orbitals Fe's Mössbauer splittings were mostly 1.6 to 3 times too large."}, "notes": ["The gradients are for atoms at rest. Vzz is the tensor's principal value of largest size. A coupling is the size of eQVzz/h, for the isotope's tabulated quadrupole moment Q (Stone, IAEA, INDC(NDS)-0833, 2021).", "Spin–orbit coupling is left out, which can move the gradients at and beside Gd and In. In our tests it moved some heavy elements' by next to nothing, and Bi's in Bi₂Se₃ by over half.", "The gradient at Gd is less sure than the known error says: in our tests on three metals, Gd's was 0.4 to 1.6 times the measured one.", "The gradients are those of the magnetic state, whose order, uneven filling of the orbitals or slight distortion can give a site a gradient or an asymmetry that the structure's symmetry forbids. Where it makes a site's atoms differ, the largest is given. An NQR line leaves out the hyperfine field of that order, which would split it.", "The remaining notes are on the crystal's structure and ground state.", "r²SCAN can choose the wrong magnetic order in a metal."], "caution": "Some of these results are doubtful; see the notes after them.", "structure": {"cell": {"a": 3.446, "c": 4.531}, "sites": [["Gd", "1a", 0, 0, 0], ["In", "1d", 0.5, 0.5, 0.5]], "relaxed_in": "r²SCAN", "starting_structure": "a measured one from the Crystallography Open Database"}, "values": {"sites": {"Gd": {"Vzz_1e21_V_per_m2": 1.05, "asymmetry": 0.0, "isotope": "155Gd", "quadrupole_coupling_size_MHz": 32.1, "highest_NQR_line_MHz": 16.1}, "In": {"Vzz_1e21_V_per_m2": -14.9, "asymmetry": 0.0, "Vzz_axis": "along c", "isotope": "115In", "quadrupole_coupling_size_MHz": 279, "highest_NQR_line_MHz": 46.5}}}, "ground_state": {"method": "r²SCAN", "program": "dft", "energy_above_hull_meV_per_atom": 0, "magnetic_order": "antiferromagnetic"}, "notes_on_the_results": {"notes": ["By Löwdin's projections, In's p orbital along the axis of Vzz holds 0.90 electrons, and the two across it 0.68 each on average. These counts move charge from anions to cations, so they compare only between sites with like neighbours, and to about 0.03 electron. In our tests such counts followed large changes of a gradient, but not always those of about 10%.", "At Gd, a coarser mesh of k-points may change the gradient by up to a quarter, or by 0.04 × 10²¹ V/m² where it is small.", "The remaining notes are on the crystal's structure and ground state.", "The crystal's relaxation began in space group Pm-3m with 2 atoms in the primitive cell, and didn't keep that symmetry."]}, "run_times": {"this_property": ["r²SCAN single point with electric field gradients, 2 runs (4 atoms, spin-polarised): 19 s (3,888 k-points) and 43 s (9,216 k-points) on 16 vCPUs (AMD EPYC).", "r²SCAN single point (4 atoms, 1,960 k-points, spin-polarised): 56 s on 4 vCPUs (AMD EPYC).", "Together these used 20 vCPU-minutes."]}}